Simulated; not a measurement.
{"formula": "Hg3Ta2(SO4)F10", "space_group": "Fdd2", "property": "relaxed structure and formation energy", "method": {"name": "r²SCAN+rVV10", "program": "dft", "known_error": "On crystals of molecules or chains in our tests, it missed measured formation enthalpies by 0.07 eV per atom and volumes by 3% on average; but in 131 F-rich crystals, r²SCAN+rVV10, mostly without a U, made every volume smaller than the measured one, by 6% on average. Its competing phases and elements may have used any of our builds. Put on one zero, their energies agreed within 0.13 meV per atom in nine of ten, but about one magnetic run in fifty ended in another state."}, "notes": ["The values with spin–orbit coupling rest on a further run, with no atom moved. All the others leave it out.", "The hull is built from a list of measured and predicted phases of these elements, in the same method. Most of those were relaxed by a learned potential and then loosely by DFT, which in a few left the potential's cell as it was.", "In our tests the cohesive energies of 22 transition metals missed by 0.4 eV per atom on average, and a compound carries its elements' errors in proportion.", "A label such as Hg1 counts that element's sites, in the structure's order.", "Our list of phases has no other structure of this formula, so none was compared.", "In a wide-gap oxide of Ti, V, Nb, Ta, Mo or W, the gap in r²SCAN+rVV10 is typically 0 to 15% below the measured edge of absorption, by our tests."], "structure": {"cell": {"a": 15.735, "b": 18.003, "c": 8.791}, "sites": [["Hg", "8a", 0, 0, 0], ["Hg", "16b", 0.1142, 0.1003, 0.9604], ["Ta", "16b", 0.0579, 0.3047, 0.7286], ["S", "8a", 0, 0, 0.5848], ["O", "16b", 0.041, 0.4444, 0.1801], ["O", "16b", 0.0628, 0.0365, 0.4807], ["F", "16b", 0.0446, 0.1995, 0.7323], ["F", "16b", 0.0607, 0.1848, 0.2272], ["F", "16b", 0.064, 0.3045, 0.9449], ["F", "16b", 0.0666, 0.3072, 0.5145], ["F", "16b", 0.0748, 0.4088, 0.7337]], "relaxed_in": "r²SCAN+rVV10", "before_relaxation": {"source": "a calculated one from the Materials Project", "space_group": "Fdd2", "cell": {"a": 16.006, "b": 18.705, "c": 9.499}, "sites": [["Hg", "8a", 0, 0, 0], ["Hg", "16b", 0.1155, 0.0993, 0.9611], ["Ta", "16b", 0.0612, 0.307, 0.7393], ["S", "8a", 0, 0, 0.6016], ["O", "16b", 0.041, 0.4463, 0.1907], ["O", "16b", 0.0617, 0.0356, 0.5041], ["F", "16b", 0.0433, 0.2049, 0.7491], ["F", "16b", 0.0566, 0.1822, 0.2272], ["F", "16b", 0.0633, 0.3123, 0.9416], ["F", "16b", 0.0755, 0.3051, 0.54], ["F", "16b", 0.0765, 0.4084, 0.7331]]}}, "values": {"formation_energy_eV_per_atom": -2.495, "energy_above_hull_meV_per_atom": 0, "cohesive_energy_eV_per_atom": 4.61, "band_gap_eV": 3.03, "gap_is_direct": false, "least_direct_gap_eV": 3.05, "density_g_per_cm3": 6.67, "volume_Å3_per_atom": 15.56, "magnetic_order": "none", "formation_energy_with_spin_orbit_eV_per_atom": -2.487, "band_gap_with_spin_orbit_eV": 3.05, "least_direct_gap_with_spin_orbit_eV": 3.06, "dimensions_of_bonding": 1, "is_polar": true, "nearest_neighbours_Å": {"S–O": 1.46, "Ta–F": 1.88, "Hg–O": 2.27, "Hg–Hg": 2.57}, "neighbours": {"Hg1": "2 Hg at 2.57 Å (164° apart)", "Hg2": "1 O at 2.27 Å, 1 Hg at 2.57 Å and 1 F at 2.72 Å [3 more F at 2.90 to 2.98 Å]", "Ta": "5 F at 1.88 to 1.91 Å and 1 O at 2.06 Å [TaF₅O octahedron, angles 87 to 94°]", "S": "4 O (2 at 1.46 and 2 at 1.50 Å)", "O1": "1 S at 1.46 Å and 1 Hg at 2.27 Å (S–O–Hg 150°)", "O2": "1 S at 1.50 Å and 1 Ta at 2.06 Å (S–O–Ta 137°)", "F1, F2, F4 and F5": "1 Ta at 1.88 to 1.91 Å", "F3": "1 Ta at 1.90 Å and 1 Hg at 2.72 Å (Ta–F–Hg 151°)"}, "shortest_distances_of_other_pairs_Å": {"Hg–Ta": 3.98}, "lowest_mixture_of_other_formulas": [{"formula": "Hg2Ta2F11", "space_group": "C2/c", "share_of_atoms": 0.4, "formation_energy_eV_per_atom": -3.012, "structure_is_from": "the Materials Project"}, {"formula": "Hg2SO4", "space_group": "P2/c", "share_of_atoms": 0.327, "formation_energy_eV_per_atom": -1.079, "structure_is_from": "the Materials Project"}, {"formula": "TaF5", "space_group": "C2/m", "share_of_atoms": 0.2, "formation_energy_eV_per_atom": -3.488, "structure_is_from": "the Materials Project"}, {"formula": "TaOF3", "space_group": "Cmcm", "share_of_atoms": 0.067, "formation_energy_eV_per_atom": -3.443, "structure_is_from": "OQMD"}, {"formula": "HgS", "space_group": "P3_221", "share_of_atoms": 0.007, "formation_energy_eV_per_atom": -0.242, "structure_is_from": "the Materials Project"}], "energy_above_that_mixture_meV_per_atom": -9}, "notes_on_the_results": {"notes": ["DFT reaches this structure both by itself and after a learned potential has taken the relaxation's first steps. No distortion of lower symmetry was looked for, except any that an order of spins or orbitals brings, so the crystal may be unstable against one.", "Through its 1 O and 5 F, Ta shares a corner with 1 S. Through its 4 O, S shares corners with 2 Ta. That count leaves out Hg.", "The strongest bonds, judged by their lengths, form chains, and the shortest contact between those is Hg–F at 2.72 Å.", "The formation energy is relative to solid Hg, bcc Ta, orthorhombic S₈, O₂ molecules and F₂ molecules.", "The relaxed crystal is itself among the listed phases, one from the Materials Project, and the Materials Project or the COD lists a sample in its space group.", "No moments survive from a start with parallel spins.", "The band gap is indirect, from a point near k = (0, 0, 0.36) to Γ. At their nearest, the two edges' k-points lie 0.26 Å⁻¹ apart. The least direct gap lies at a point near k = (0, 0, 0.22). Here k is in the reciprocal axes of the conventional cell."]}, "run_times": {"relaxation_and_ground_state": ["The learned potential PET-MAD, first guess at the structure, which DFT may not use (40 atoms): 18 s on 4 vCPUs (Intel Xeon).", "r²SCAN+rVV10 single point, 3 runs (40 atoms): from 16 s (3×3×3 k-mesh) to 26 s (3×3×3 k-mesh, spin-polarised) on 16 vCPUs (AMD EPYC), summing to 63 s.", "r²SCAN+rVV10 relaxation, 4 runs (40 atoms): from 20 s (3×3×3 k-mesh, 3 steps) to 45 s (3×3×3 k-mesh, 11 steps) on 16 vCPUs (AMD EPYC), summing to 2.2 min.", "r²SCAN+rVV10 single point with band energies, 6 runs (40 atoms, 3×3×3 k-mesh): from 21 s (bands at 13 k-points) to 36 s (bands at 20 k-points) on 16 vCPUs (AMD EPYC), summing to 3.0 min.", "r²SCAN+rVV10+SOC single point with band energies (40 atoms, 3×3×3 k-mesh, bands at 11 k-points): 71 s on 16 vCPUs (AMD EPYC).", "Together these used 2.0 vCPU-hours."]}}